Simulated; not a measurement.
{"material": "amorphous Si₀.₅Y₀.₅O₁.₅N₀.₁₇ on GaN", "family": "amorphous insulators on GaN and silicon carbide", "design": {"channel": "GaN", "host": "Si", "guest": "Y", "share": 0.5, "nitrogen": 0.1}, "what": "one periodic stack of amorphous Si₀.₅Y₀.₅O₁.₅N₀.₁₇ and GaN(0001), with two interfaces", "formula": "Ga120Y22H18N128O74Si22", "method": "Quenched from the melt with the learned potential PET-MAD, and partly relaxed in r²SCAN with the channel's inner planes held. The barriers use this stack's line-up, HSE06 edges for the channel, and dielectric-dependent PBE0 edges for the vibrating glass. The channel is two mirrored halves, whose backs are capped with hydrogen and face each other across a gap.", "check_against_measurements": {"summary": "Barriers for holes were compared with 18 photoemission values from three groups, mostly of simple oxides on GaN. A change of insulator within one group's values was 0.63 eV off, against 1.03 eV for predicting no change, but among the metal oxides alone it was hardly better than predicting no change. Barriers for electrons failed the same check (1.6 eV off, no better than no change), and oxynitrides, the interface's own dipole and the other properties are unchecked.", "properties": {"barrier for holes": {"bar": "missed, with an error in a change of 0.63 eV, where 0.5 was allowed and predicting no change gives 1.03", "least_change_taken_as_resolved": "0.65 eV"}}, "failed": {"barrier for electrons": "an error in a change of 1.63 eV, against a bar of 0.50 and 1.60 for predicting no change"}}, "known_limit": "Against 12 measured cases on GaN and SiC, ten of this method's conduction edges were within about 0.8 eV, as often high as low. MgO's was about 3 eV too low, and that of an oxide of Al and Ti 1.5 eV too high. So a change in the barrier for electrons between insulators was no better than predicting none.", "caveats": ["By our own rule, a cell is partly crystallised if its cations' strongest Bragg peak is over half a perfect crystal's. Glassy ones have 0.15 to 0.4 of it, and some lie between.", "The hybrid's gaps of these glasses can miss those of real films by about 2 eV either way. Silica's is 9.9 eV against a measured 8.9 (Afanas'ev and Stesmans, 2000), and MgO's barriers on GaN are 2.3 eV for holes and 0.1 for electrons, against a measured 1.2 and 2.8 (Supardan and colleagues, 2019)."], "against_photoemission": "This very pair wasn't compared. In the check's SiO₂ on GaN, the barrier for holes is within 0.1 eV of the median of 2 series of measurements (whose values span 1.2 eV). Nitrogen moves the valence edge, and this design may miss by another amount.", "quench_ps": 13.8, "partly_crystallised": false, "strongest_bragg_peak_of_the_cations": 0.186, "barriers_ev": {"electrons": 2.551, "holes": 0.801}, "r2scan_gap_at_one_k_point_ev": 1.345, "largest_force_left_ev_angstrom": 0.098, "structure_from_learned_potential": {"lattice_angstrom": [[9.567, 5.524, 0.0], [-9.567, 5.524, 0.0], [0.0, 0.0, 46.839]], "sites_fractional": [["Ga", 0.9943, 0.498, 0.602], ["Ga", 0.1693, 0.8363, 0.5976], ["Ga", 0.0061, 0.0013, 0.5945], ["Ga", 0.1623, 0.3349, 0.6032], ["Ga", 0.3416, 0.6723, 0.5987], ["Ga", 0.3324, 0.169, 0.5981], ["Ga", 0.4941, 0.4928, 0.6013], ["Ga", 0.6736, 0.8324, 0.5978], ["Ga", 0.5066, 0.0042, 0.5962], ["Ga", 0.6652, 0.3309, 0.5968], ["Ga", 0.8335, 0.6626, 0.6007], ["Ga", 0.8389, 0.1661, 0.596], ["N", 0.1671, 0.6656, 0.5879], ["N", 0.3382, 0.0022, 0.5849], ["N", 0.1661, 0.172, 0.5838], ["N", 0.3324, 0.5018, 0.5864], ["N", 0.5072, 0.8371, 0.5843], ["N", 0.4994, 0.3325, 0.5845], ["N", 0.665, 0.6603, 0.587], ["N", 0.8371, 0.9974, 0.5833], ["N", 0.6723, 0.1666, 0.5837], ["N", 0.8333, 0.4988, 0.5854], ["N", 0.9993, 0.8294, 0.5848], ["N", 0.002, 0.3393, 0.586], ["Ga", 0.1663, 0.6655, 0.5444], ["Ga", 0.334, 0.001, 0.5431], ["Ga", 0.167, 0.1688, 0.543], ["Ga", 0.333, 0.4993, 0.5446], ["Ga", 0.5009, 0.8334, 0.5429], ["Ga", 0.4996, 0.3338, 0.5434], ["Ga", 0.666, 0.6646, 0.5444], ["Ga", 0.8334, 0.9994, 0.5423], ["Ga", 0.6676, 0.1669, 0.5425], ["Ga", 0.8342, 0.5002, 0.5438], ["Ga", 0.9991, 0.8319, 0.5431], ["Ga", 0.0022, 0.3355, 0.5442], ["N", 0.0, 0.5, 0.5299], ["N", 0.1667, 0.8333, 0.5299], ["N", 0.0, 0.0, 0.5299], ["N", 0.1667, 0.3333, 0.5299], ["N", 0.3333, 0.6667, 0.5299], ["N", 0.3333, 0.1667, 0.5299], ["N", 0.5, 0.5, 0.5299], ["N", 0.6667, 0.8333, 0.5299], ["N", 0.5, 0.0, 0.5299], ["N", 0.6667, 0.3333, 0.5299], ["N", 0.8333, 0.6667, 0.5299], ["N", 0.8333, 0.1667, 0.5299], ["Ga", 0.0, 0.5, 0.4881], ["Ga", 0.1667, 0.8333, 0.4881], ["Ga", 0.0, 0.0, 0.4881], ["Ga", 0.1667, 0.3333, 0.4881], ["Ga", 0.3333, 0.6667, 0.4881], ["Ga", 0.3333, 0.1667, 0.4881], ["Ga", 0.5, 0.5, 0.4881], ["Ga", 0.6667, 0.8333, 0.4881], ["Ga", 0.5, 0.0, 0.4881], ["Ga", 0.6667, 0.3333, 0.4881], ["Ga", 0.8333, 0.6667, 0.4881], ["Ga", 0.8333, 0.1667, 0.4881], ["N", 0.1667, 0.6667, 0.4745], ["N", 0.3333, 1.0, 0.4745], ["N", 0.1667, 0.1667, 0.4745], ["N", 0.3333, 0.5, 0.4745], ["N", 0.5, 0.8333, 0.4745], ["N", 0.5, 0.3333, 0.4745], ["N", 0.6667, 0.6667, 0.4745], ["N", 0.8333, 1.0, 0.4745], ["N", 0.6667, 0.1667, 0.4745], ["N", 0.8333, 0.5, 0.4745], ["N", 0.0, 0.8333, 0.4745], ["N", 1.0, 0.3333, 0.4745], ["Ga", 0.1667, 0.6667, 0.4327], ["Ga", 0.3333, 1.0, 0.4327], ["Ga", 0.1667, 0.1667, 0.4327], ["Ga", 0.3333, 0.5, 0.4327], ["Ga", 0.5, 0.8333, 0.4327], ["Ga", 0.5, 0.3333, 0.4327], ["Ga", 0.6667, 0.6667, 0.4327], ["Ga", 0.8333, 1.0, 0.4327], ["Ga", 0.6667, 0.1667, 0.4327], ["Ga", 0.8333, 0.5, 0.4327], ["Ga", 0.0, 0.8333, 0.4327], ["Ga", 1.0, 0.3333, 0.4327], ["N", 0.0, 0.5, 0.419], ["N", 0.1667, 0.8333, 0.419], ["N", 0.0, 0.0, 0.419], ["N", 0.1667, 0.3333, 0.419], ["N", 0.3333, 0.6667, 0.419], ["N", 0.3333, 0.1667, 0.419], ["N", 0.5, 0.5, 0.419], ["N", 0.6667, 0.8333, 0.419], ["N", 0.5, 0.0, 0.419], ["N", 0.6667, 0.3333, 0.419], ["N", 0.8333, 0.6667, 0.419], ["N", 0.8333, 0.1667, 0.419], ["Ga", 0.0, 0.5, 0.3772], ["Ga", 0.1667, 0.8333, 0.3772], ["Ga", 0.0, 0.0, 0.3772], ["Ga", 0.1667, 0.3333, 0.3772], ["Ga", 0.3333, 0.6667, 0.3772], ["Ga", 0.3333, 0.1667, 0.3772], ["Ga", 0.5, 0.5, 0.3772], ["Ga", 0.6667, 0.8333, 0.3772], ["Ga", 0.5, 0.0, 0.3772], ["Ga", 0.6667, 0.3333, 0.3772], ["Ga", 0.8333, 0.6667, 0.3772], ["Ga", 0.8333, 0.1667, 0.3772], ["N", 0.1667, 0.6667, 0.3636], ["N", 0.3333, 1.0, 0.3636], ["N", 0.1667, 0.1667, 0.3636], ["N", 0.3333, 0.5, 0.3636], ["N", 0.5, 0.8333, 0.3636], ["N", 0.5, 0.3333, 0.3636], ["N", 0.6667, 0.6667, 0.3636], ["N", 0.8333, 1.0, 0.3636], ["N", 0.6667, 0.1667, 0.3636], ["N", 0.8333, 0.5, 0.3636], ["N", 0.0, 0.8333, 0.3636], ["N", 1.0, 0.3333, 0.3636], ["H", 0.3333, 1.0, 0.3418], ["H", 0.1667, 0.1667, 0.3418], ["H", 0.3333, 0.5, 0.3418], ["H", 0.5, 0.8333, 0.3418], ["H", 0.6667, 0.6667, 0.3418], ["H", 0.6667, 0.1667, 0.3418], ["H", 0.8333, 0.5, 0.3418], ["H", 0.0, 0.8333, 0.3418], ["H", 1.0, 0.3333, 0.3418], ["Ga", 0.995, 0.4984, 0.9959], ["Ga", 0.1662, 0.8313, 0.001], ["Ga", 0.0045, 1.0, 0.0054], ["Ga", 0.1631, 0.3318, 0.9995], ["Ga", 0.3277, 0.6594, 0.0029], ["Ga", 0.3338, 0.1652, 0.9991], ["Ga", 0.4945, 0.4932, 0.0053], ["Ga", 0.6565, 0.8246, 0.9989], ["Ga", 0.4996, 0.0006, 0.9982], ["Ga", 0.6682, 0.338, 0.9978], ["Ga", 0.8338, 0.67, 0.9991], ["Ga", 0.8358, 0.1613, 0.9974], ["N", 0.1626, 0.6634, 0.0132], ["N", 0.3337, 0.9994, 0.0133], ["N", 0.1718, 0.1718, 0.0142], ["N", 0.3268, 0.4946, 0.016], ["N", 0.4956, 0.832, 0.0131], ["N", 0.4985, 0.3262, 0.0143], ["N", 0.6637, 0.6645, 0.0138], ["N", 0.8285, 0.9915, 0.013], ["N", 0.6695, 0.1676, 0.011], ["N", 0.8315, 0.5019, 0.0128], ["N", 0.0003, 0.8299, 0.0152], ["N", 0.9972, 0.3314, 0.0124], ["Ga", 0.1648, 0.6654, 0.0552], ["Ga", 0.3337, 0.0001, 0.0552], ["Ga", 0.1692, 0.1693, 0.0559], ["Ga", 0.3316, 0.4988, 0.0568], ["Ga", 0.5, 0.8339, 0.0553], ["Ga", 0.5003, 0.331, 0.0558], ["Ga", 0.6679, 0.6677, 0.0556], ["Ga", 0.8316, 0.9993, 0.0553], ["Ga", 0.6676, 0.1674, 0.054], ["Ga", 0.8334, 0.5001, 0.0544], ["Ga", 0.9997, 0.8314, 0.0563], ["Ga", 0.9995, 0.3336, 0.0543], ["N", 0.0, 0.5, 0.0691], ["N", 0.1667, 0.8333, 0.0691], ["N", 0.0, 0.0, 0.0691], ["N", 0.1667, 0.3333, 0.0691], ["N", 0.3333, 0.6667, 0.0691], ["N", 0.3333, 0.1667, 0.0691], ["N", 0.5, 0.5, 0.0691], ["N", 0.6667, 0.8333, 0.0691], ["N", 0.5, 0.0, 0.0691], ["N", 0.6667, 0.3333, 0.0691], ["N", 0.8333, 0.6667, 0.0691], ["N", 0.8333, 0.1667, 0.0691], ["Ga", 0.0, 0.5, 0.1109], ["Ga", 0.1667, 0.8333, 0.1109], ["Ga", 0.0, 0.0, 0.1109], ["Ga", 0.1667, 0.3333, 0.1109], ["Ga", 0.3333, 0.6667, 0.1109], ["Ga", 0.3333, 0.1667, 0.1109], ["Ga", 0.5, 0.5, 0.1109], ["Ga", 0.6667, 0.8333, 0.1109], ["Ga", 0.5, 0.0, 0.1109], ["Ga", 0.6667, 0.3333, 0.1109], ["Ga", 0.8333, 0.6667, 0.1109], ["Ga", 0.8333, 0.1667, 0.1109], ["N", 0.1667, 0.6667, 0.1246], ["N", 0.3333, 1.0, 0.1246], ["N", 0.1667, 0.1667, 0.1246], ["N", 0.3333, 0.5, 0.1246], ["N", 0.5, 0.8333, 0.1246], ["N", 0.5, 0.3333, 0.1246], ["N", 0.6667, 0.6667, 0.1246], ["N", 0.8333, 1.0, 0.1246], ["N", 0.6667, 0.1667, 0.1246], ["N", 0.8333, 0.5, 0.1246], ["N", 0.0, 0.8333, 0.1246], ["N", 1.0, 0.3333, 0.1246], ["Ga", 0.1667, 0.6667, 0.1663], ["Ga", 0.3333, 1.0, 0.1663], ["Ga", 0.1667, 0.1667, 0.1663], ["Ga", 0.3333, 0.5, 0.1663], ["Ga", 0.5, 0.8333, 0.1663], ["Ga", 0.5, 0.3333, 0.1663], ["Ga", 0.6667, 0.6667, 0.1663], ["Ga", 0.8333, 1.0, 0.1663], ["Ga", 0.6667, 0.1667, 0.1663], ["Ga", 0.8333, 0.5, 0.1663], ["Ga", 0.0, 0.8333, 0.1663], ["Ga", 1.0, 0.3333, 0.1663], ["N", 0.0, 0.5, 0.18], ["N", 0.1667, 0.8333, 0.18], ["N", 0.0, 0.0, 0.18], ["N", 0.1667, 0.3333, 0.18], ["N", 0.3333, 0.6667, 0.18], ["N", 0.3333, 0.1667, 0.18], ["N", 0.5, 0.5, 0.18], ["N", 0.6667, 0.8333, 0.18], ["N", 0.5, 0.0, 0.18], ["N", 0.6667, 0.3333, 0.18], ["N", 0.8333, 0.6667, 0.18], ["N", 0.8333, 0.1667, 0.18], ["Ga", 0.0, 0.5, 0.2218], ["Ga", 0.1667, 0.8333, 0.2218], ["Ga", 0.0, 0.0, 0.2218], ["Ga", 0.1667, 0.3333, 0.2218], ["Ga", 0.3333, 0.6667, 0.2218], ["Ga", 0.3333, 0.1667, 0.2218], ["Ga", 0.5, 0.5, 0.2218], ["Ga", 0.6667, 0.8333, 0.2218], ["Ga", 0.5, 0.0, 0.2218], ["Ga", 0.6667, 0.3333, 0.2218], ["Ga", 0.8333, 0.6667, 0.2218], ["Ga", 0.8333, 0.1667, 0.2218], ["N", 0.1667, 0.6667, 0.2355], ["N", 0.3333, 1.0, 0.2355], ["N", 0.1667, 0.1667, 0.2355], ["N", 0.3333, 0.5, 0.2355], ["N", 0.5, 0.8333, 0.2355], ["N", 0.5, 0.3333, 0.2355], ["N", 0.6667, 0.6667, 0.2355], ["N", 0.8333, 1.0, 0.2355], ["N", 0.6667, 0.1667, 0.2355], ["N", 0.8333, 0.5, 0.2355], ["N", 0.0, 0.8333, 0.2355], ["N", 1.0, 0.3333, 0.2355], ["H", 0.3333, 1.0, 0.2572], ["H", 0.1667, 0.1667, 0.2572], ["H", 0.3333, 0.5, 0.2572], ["H", 0.5, 0.8333, 0.2572], ["H", 0.6667, 0.6667, 0.2572], ["H", 0.6667, 0.1667, 0.2572], ["H", 0.8333, 0.5, 0.2572], ["H", 0.0, 0.8333, 0.2572], ["H", 1.0, 0.3333, 0.2572], ["Si", 0.3396, 0.4916, 0.9507], ["Si", 0.218, 0.0235, 0.8898], ["O", 0.9603, 0.9156, 0.7796], ["O", 0.648, 0.2919, 0.6345], ["O", 0.5518, 0.9274, 0.8969], ["O", 0.1231, 0.857, 0.7485], ["N", 0.1778, 0.616, 0.8521], ["O", 0.3963, 0.9831, 0.7931], ["O", 0.4912, 0.9956, 0.9584], ["O", 0.3604, 0.0262, 0.8991], ["Si", 0.7061, 0.0638, 0.8938], ["Y", 0.3349, 0.8516, 0.8664], ["O", 0.449, 0.824, 0.8317], ["Y", 0.9714, 0.334, 0.9318], ["O", 0.55, 0.4647, 0.7244], ["O", 0.9184, 0.8591, 0.7238], ["Y", 0.5255, 0.1792, 0.9299], ["O", 0.2426, 0.5882, 0.7961], ["O", 0.9675, 0.491, 0.6426], ["O", 0.8356, 0.0378, 0.9026], ["O", 0.4022, 0.1762, 0.7251], ["Si", 0.6635, 0.1509, 0.8367], ["O", 0.1599, 0.8522, 0.9608], ["N", 0.8164, 0.6148, 0.8302], ["O", 0.7618, 0.5576, 0.7572], ["O", 0.7303, 0.2108, 0.68], ["O", 0.7236, 0.013, 0.7358], ["Y", 0.6409, 0.3216, 0.7145], ["O", 0.6555, 0.0578, 0.808], ["O", 0.6392, 0.8199, 0.9582], ["O", 0.2424, 0.7007, 0.9046], ["Si", 0.3422, 0.1498, 0.6932], ["O", 0.8076, 0.4981, 0.6891], ["O", 0.9825, 0.4612, 0.8066], ["O", 0.9747, 0.508, 0.8948], ["O", 0.5292, 0.8527, 0.6836], ["O", 0.8451, 0.6463, 0.6393], ["Si", 0.1274, 0.5958, 0.818], ["O", 0.9966, 0.9786, 0.6378], ["N", 0.0898, 0.9561, 0.9155], ["Y", 0.9481, 0.6642, 0.7251], ["Y", 0.9746, 0.2997, 0.6744], ["O", 0.7323, 0.094, 0.8596], ["O", 0.1319, 0.7396, 0.8066], ["O", 0.185, 0.3586, 0.9579], ["O", 0.8732, 0.1469, 0.634], ["Y", 0.4406, 0.5976, 0.8106], ["O", 0.6727, 0.7531, 0.8105], ["O", 0.8691, 0.1396, 0.9594], ["Si", 0.1375, 0.5527, 0.8854], ["O", 0.7346, 0.2652, 0.748], ["O", 0.2, 0.0053, 0.6835], ["O", 0.7256, 0.2019, 0.9102], ["Y", 0.2514, 0.7374, 0.6739], ["O", 0.8811, 0.0388, 0.6811], ["O", 0.7439, 0.3165, 0.8379], ["Y", 0.6408, 0.5322, 0.936], ["O", 0.1502, 0.4176, 0.8953], ["Y", 0.7728, 0.4386, 0.7962], ["Si", 0.6203, 0.5718, 0.7512], ["Si", 0.2202, 0.2391, 0.8163], ["O", 0.4991, 0.8256, 0.7777], ["O", 0.5507, 0.2706, 0.7946], ["Si", 0.3036, 0.3146, 0.6508], ["O", 0.8537, 0.8514, 0.8513], ["O", 0.1437, 0.5171, 0.6881], ["N", 0.983, 0.5008, 0.9566], ["Si", 0.8192, 0.1805, 0.7427], ["O", 0.4182, 0.5369, 0.9196], ["O", 0.548, 0.0159, 0.6391], ["Y", 0.7187, 0.8657, 0.7071], ["Y", 0.2538, 0.7731, 0.7632], ["O", 0.3341, 0.6281, 0.9633], ["O", 0.3957, 0.7426, 0.637], ["O", 0.4509, 0.4429, 0.6388], ["N", 0.1632, 0.3312, 0.6434], ["O", 0.6388, 0.3534, 0.9592], ["Y", 0.4488, 0.8101, 0.9356], ["Si", 0.1614, 0.0015, 0.6492], ["O", 0.1766, 0.8719, 0.6367], ["Y", 0.7746, 0.4786, 0.8725], ["Si", 0.1612, 0.9944, 0.949], ["Si", 0.5489, 0.8649, 0.65], ["O", 0.2314, 0.174, 0.8815], ["O", 0.0433, 0.0131, 0.9665], ["Si", 0.6092, 0.1721, 0.6572], ["O", 0.481, 0.1596, 0.6772], ["N", 0.284, 0.1575, 0.6366], ["Si", 0.8604, 0.0049, 0.648], ["O", 0.4987, 0.5044, 0.7757], ["O", 0.314, 0.1306, 0.9577], ["Y", 0.3863, 0.4067, 0.8803], ["O", 0.8103, 0.625, 0.9055], ["O", 0.6618, 0.733, 0.7456], ["N", 0.0682, 0.5653, 0.7451], ["O", 0.2139, 0.3044, 0.7859], ["Y", 0.7577, 0.9246, 0.7781], ["O", 0.5554, 0.369, 0.8995], ["O", 0.3199, 0.2834, 0.6856], ["O", 0.3238, 0.3787, 0.8348], ["Y", 0.0708, 0.3822, 0.7713], ["Si", 0.182, 0.5557, 0.7218], ["Y", 0.9989, 0.6738, 0.9305], ["Si", 0.9082, 0.5805, 0.6616], ["Y", 0.3244, 0.3196, 0.7439], ["O", 0.886, 0.1689, 0.7734], ["Si", 0.7253, 0.699, 0.8383], ["O", 0.1621, 0.9224, 0.8609], ["O", 0.0404, 0.7015, 0.6802], ["O", 0.2407, 0.4606, 0.7362], ["Y", 0.8515, 0.9391, 0.9428], ["Y", 0.0193, 0.8436, 0.8199], ["O", 0.2848, 0.1304, 0.8126], ["Si", 0.4984, 0.9187, 0.8035], ["O", 0.0679, 0.1359, 0.8298], ["O", 0.9499, 0.2718, 0.7218], ["N", 0.6968, 0.8681, 0.6383], ["O", 0.4586, 0.4705, 0.9668], ["Si", 0.0418, 0.9494, 0.7475], ["O", 0.301, 0.7262, 0.7188], ["O", 0.5764, 0.5966, 0.8549], ["O", 0.8339, 0.7029, 0.96], ["Si", 0.4323, 0.1338, 0.809], ["O", 0.4927, 0.1007, 0.8401], ["O", 0.1374, 0.1114, 0.7414], ["Y", 0.9904, 0.0506, 0.8704]]}, "structure_after_r2scan": {"lattice_angstrom": [[9.567, 5.524, 0.0], [-9.567, 5.524, 0.0], [0.0, 0.0, 46.839]], "sites_fractional": [["Ga", 0.9947, 0.498, 0.6023], ["Ga", 0.1699, 0.8368, 0.5981], ["Ga", 0.0067, 0.0013, 0.5949], ["Ga", 0.1632, 0.3349, 0.6035], ["Ga", 0.3419, 0.6719, 0.5991], ["Ga", 0.3333, 0.1691, 0.5984], ["Ga", 0.4949, 0.4928, 0.6011], ["Ga", 0.6744, 0.8328, 0.5979], ["Ga", 0.5074, 0.004, 0.5965], ["Ga", 0.6647, 0.3301, 0.5973], ["Ga", 0.8341, 0.6625, 0.6011], ["Ga", 0.84, 0.1662, 0.5964], ["N", 0.1677, 0.6661, 0.5881], ["N", 0.3392, 0.0022, 0.5851], ["N", 0.1667, 0.1714, 0.5839], ["N", 0.3332, 0.5022, 0.5864], ["N", 0.5075, 0.837, 0.5845], ["N", 0.4999, 0.3323, 0.5844], ["N", 0.6661, 0.6607, 0.5871], ["N", 0.8382, 0.9979, 0.5834], ["N", 0.6732, 0.1664, 0.584], ["N", 0.8331, 0.4981, 0.5857], ["N", 0.9999, 0.8294, 0.585], ["N", 0.0027, 0.3394, 0.5862], ["Ga", 0.1663, 0.6655, 0.5447], ["Ga", 0.3341, 0.001, 0.5434], ["Ga", 0.167, 0.1688, 0.5432], ["Ga", 0.3329, 0.4994, 0.5447], ["Ga", 0.5009, 0.8335, 0.5431], ["Ga", 0.4997, 0.3336, 0.5435], ["Ga", 0.6662, 0.6645, 0.5446], ["Ga", 0.8337, 0.9996, 0.5424], ["Ga", 0.6677, 0.167, 0.5428], ["Ga", 0.834, 0.5001, 0.5441], ["Ga", 0.9991, 0.8319, 0.5433], ["Ga", 0.0023, 0.3356, 0.5444], ["N", 0.0, 0.5, 0.5299], ["N", 0.1667, 0.8333, 0.5299], ["N", 0.0, 0.0, 0.5299], ["N", 0.1667, 0.3333, 0.5299], ["N", 0.3333, 0.6667, 0.5299], ["N", 0.3333, 0.1667, 0.5299], ["N", 0.5, 0.5, 0.5299], ["N", 0.6667, 0.8333, 0.5299], ["N", 0.5, 0.0, 0.5299], ["N", 0.6667, 0.3333, 0.5299], ["N", 0.8333, 0.6667, 0.5299], ["N", 0.8333, 0.1667, 0.5299], ["Ga", 0.0, 0.5, 0.4881], ["Ga", 0.1667, 0.8333, 0.4881], ["Ga", 0.0, 0.0, 0.4881], ["Ga", 0.1667, 0.3333, 0.4881], ["Ga", 0.3333, 0.6667, 0.4881], ["Ga", 0.3333, 0.1667, 0.4881], ["Ga", 0.5, 0.5, 0.4881], ["Ga", 0.6667, 0.8333, 0.4881], ["Ga", 0.5, 0.0, 0.4881], ["Ga", 0.6667, 0.3333, 0.4881], ["Ga", 0.8333, 0.6667, 0.4881], ["Ga", 0.8333, 0.1667, 0.4881], ["N", 0.1667, 0.6667, 0.4745], ["N", 0.3333, 1.0, 0.4745], ["N", 0.1667, 0.1667, 0.4745], ["N", 0.3333, 0.5, 0.4745], ["N", 0.5, 0.8333, 0.4745], ["N", 0.5, 0.3333, 0.4745], ["N", 0.6667, 0.6667, 0.4745], ["N", 0.8333, 1.0, 0.4745], ["N", 0.6667, 0.1667, 0.4745], ["N", 0.8333, 0.5, 0.4745], ["N", 0.0, 0.8333, 0.4745], ["N", 1.0, 0.3333, 0.4745], ["Ga", 0.1667, 0.6667, 0.4327], ["Ga", 0.3333, 1.0, 0.4327], ["Ga", 0.1667, 0.1667, 0.4327], ["Ga", 0.3333, 0.5, 0.4327], ["Ga", 0.5, 0.8333, 0.4327], ["Ga", 0.5, 0.3333, 0.4327], ["Ga", 0.6667, 0.6667, 0.4327], ["Ga", 0.8333, 1.0, 0.4327], ["Ga", 0.6667, 0.1667, 0.4327], ["Ga", 0.8333, 0.5, 0.4327], ["Ga", 0.0, 0.8333, 0.4327], ["Ga", 1.0, 0.3333, 0.4327], ["N", 0.0, 0.5, 0.419], ["N", 0.1667, 0.8333, 0.419], ["N", 0.0, 0.0, 0.419], ["N", 0.1667, 0.3333, 0.419], ["N", 0.3333, 0.6667, 0.419], ["N", 0.3333, 0.1667, 0.419], ["N", 0.5, 0.5, 0.419], ["N", 0.6667, 0.8333, 0.419], ["N", 0.5, 0.0, 0.419], ["N", 0.6667, 0.3333, 0.419], ["N", 0.8333, 0.6667, 0.419], ["N", 0.8333, 0.1667, 0.419], ["Ga", 0.0, 0.5, 0.3772], ["Ga", 0.1667, 0.8333, 0.3772], ["Ga", 0.0, 0.0, 0.3772], ["Ga", 0.1667, 0.3333, 0.3772], ["Ga", 0.3333, 0.6667, 0.3772], ["Ga", 0.3333, 0.1667, 0.3772], ["Ga", 0.5, 0.5, 0.3772], ["Ga", 0.6667, 0.8333, 0.3772], ["Ga", 0.5, 0.0, 0.3772], ["Ga", 0.6667, 0.3333, 0.3772], ["Ga", 0.8333, 0.6667, 0.3772], ["Ga", 0.8333, 0.1667, 0.3772], ["N", 0.1667, 0.6667, 0.3636], ["N", 0.3333, 1.0, 0.3636], ["N", 0.1667, 0.1667, 0.3636], ["N", 0.3333, 0.5, 0.3636], ["N", 0.5, 0.8333, 0.3636], ["N", 0.5, 0.3333, 0.3636], ["N", 0.6667, 0.6667, 0.3636], ["N", 0.8333, 1.0, 0.3636], ["N", 0.6667, 0.1667, 0.3636], ["N", 0.8333, 0.5, 0.3636], ["N", 0.0, 0.8333, 0.3636], ["N", 1.0, 0.3333, 0.3636], ["H", 0.3333, 1.0, 0.3418], ["H", 0.1667, 0.1667, 0.3418], ["H", 0.3333, 0.5, 0.3418], ["H", 0.5, 0.8333, 0.3418], ["H", 0.6667, 0.6667, 0.3418], ["H", 0.6667, 0.1667, 0.3418], ["H", 0.8333, 0.5, 0.3418], ["H", 0.0, 0.8333, 0.3418], ["H", 1.0, 0.3333, 0.3418], ["Ga", 0.994, 0.5006, 0.996], ["Ga", 0.1656, 0.8338, 0.0013], ["Ga", 0.0035, 0.0017, 0.0057], ["Ga", 0.1627, 0.334, 0.9995], ["Ga", 0.3273, 0.6621, 0.0033], ["Ga", 0.3323, 0.1668, 0.9993], ["Ga", 0.4933, 0.4948, 0.0052], ["Ga", 0.6555, 0.826, 0.9989], ["Ga", 0.499, 0.0029, 0.9983], ["Ga", 0.6669, 0.3397, 0.998], ["Ga", 0.8335, 0.6718, 0.9994], ["Ga", 0.8353, 0.1637, 0.9977], ["N", 0.1622, 0.6659, 0.0134], ["N", 0.3334, 0.0016, 0.0135], ["N", 0.171, 0.1737, 0.0144], ["N", 0.3261, 0.4966, 0.0161], ["N", 0.4956, 0.8343, 0.0133], ["N", 0.497, 0.3278, 0.0144], ["N", 0.6625, 0.6656, 0.0139], ["N", 0.8277, 0.993, 0.0132], ["N", 0.6689, 0.1695, 0.0112], ["N", 0.8305, 0.5034, 0.0131], ["N", 0.0, 0.832, 0.0155], ["N", 0.9972, 0.3333, 0.0126], ["Ga", 0.1646, 0.6657, 0.0552], ["Ga", 0.3338, 0.0004, 0.0551], ["Ga", 0.1693, 0.1697, 0.0559], ["Ga", 0.3314, 0.4989, 0.0568], ["Ga", 0.5, 0.8343, 0.0552], ["Ga", 0.5001, 0.3312, 0.0557], ["Ga", 0.6677, 0.6678, 0.0555], ["Ga", 0.8312, 0.9993, 0.0552], ["Ga", 0.6675, 0.1677, 0.0539], ["Ga", 0.8332, 0.5002, 0.0545], ["Ga", 0.9997, 0.8316, 0.0564], ["Ga", 0.9996, 0.3338, 0.0544], ["N", 0.0, 0.5, 0.0691], ["N", 0.1667, 0.8333, 0.0691], ["N", 0.0, 0.0, 0.0691], ["N", 0.1667, 0.3333, 0.0691], ["N", 0.3333, 0.6667, 0.0691], ["N", 0.3333, 0.1667, 0.0691], ["N", 0.5, 0.5, 0.0691], ["N", 0.6667, 0.8333, 0.0691], ["N", 0.5, 0.0, 0.0691], ["N", 0.6667, 0.3333, 0.0691], ["N", 0.8333, 0.6667, 0.0691], ["N", 0.8333, 0.1667, 0.0691], ["Ga", 0.0, 0.5, 0.1109], ["Ga", 0.1667, 0.8333, 0.1109], ["Ga", 0.0, 0.0, 0.1109], ["Ga", 0.1667, 0.3333, 0.1109], ["Ga", 0.3333, 0.6667, 0.1109], ["Ga", 0.3333, 0.1667, 0.1109], ["Ga", 0.5, 0.5, 0.1109], ["Ga", 0.6667, 0.8333, 0.1109], ["Ga", 0.5, 0.0, 0.1109], ["Ga", 0.6667, 0.3333, 0.1109], ["Ga", 0.8333, 0.6667, 0.1109], ["Ga", 0.8333, 0.1667, 0.1109], ["N", 0.1667, 0.6667, 0.1246], ["N", 0.3333, 1.0, 0.1246], ["N", 0.1667, 0.1667, 0.1246], ["N", 0.3333, 0.5, 0.1246], ["N", 0.5, 0.8333, 0.1246], ["N", 0.5, 0.3333, 0.1246], ["N", 0.6667, 0.6667, 0.1246], ["N", 0.8333, 1.0, 0.1246], ["N", 0.6667, 0.1667, 0.1246], ["N", 0.8333, 0.5, 0.1246], ["N", 0.0, 0.8333, 0.1246], ["N", 1.0, 0.3333, 0.1246], ["Ga", 0.1667, 0.6667, 0.1663], ["Ga", 0.3333, 1.0, 0.1663], ["Ga", 0.1667, 0.1667, 0.1663], ["Ga", 0.3333, 0.5, 0.1663], ["Ga", 0.5, 0.8333, 0.1663], ["Ga", 0.5, 0.3333, 0.1663], ["Ga", 0.6667, 0.6667, 0.1663], ["Ga", 0.8333, 1.0, 0.1663], ["Ga", 0.6667, 0.1667, 0.1663], ["Ga", 0.8333, 0.5, 0.1663], ["Ga", 0.0, 0.8333, 0.1663], ["Ga", 1.0, 0.3333, 0.1663], ["N", 0.0, 0.5, 0.18], ["N", 0.1667, 0.8333, 0.18], ["N", 0.0, 0.0, 0.18], ["N", 0.1667, 0.3333, 0.18], ["N", 0.3333, 0.6667, 0.18], ["N", 0.3333, 0.1667, 0.18], ["N", 0.5, 0.5, 0.18], ["N", 0.6667, 0.8333, 0.18], ["N", 0.5, 0.0, 0.18], ["N", 0.6667, 0.3333, 0.18], ["N", 0.8333, 0.6667, 0.18], ["N", 0.8333, 0.1667, 0.18], ["Ga", 0.0, 0.5, 0.2218], ["Ga", 0.1667, 0.8333, 0.2218], ["Ga", 0.0, 0.0, 0.2218], ["Ga", 0.1667, 0.3333, 0.2218], ["Ga", 0.3333, 0.6667, 0.2218], ["Ga", 0.3333, 0.1667, 0.2218], ["Ga", 0.5, 0.5, 0.2218], ["Ga", 0.6667, 0.8333, 0.2218], ["Ga", 0.5, 0.0, 0.2218], ["Ga", 0.6667, 0.3333, 0.2218], ["Ga", 0.8333, 0.6667, 0.2218], ["Ga", 0.8333, 0.1667, 0.2218], ["N", 0.1667, 0.6667, 0.2355], ["N", 0.3333, 1.0, 0.2355], ["N", 0.1667, 0.1667, 0.2355], ["N", 0.3333, 0.5, 0.2355], ["N", 0.5, 0.8333, 0.2355], ["N", 0.5, 0.3333, 0.2355], ["N", 0.6667, 0.6667, 0.2355], ["N", 0.8333, 1.0, 0.2355], ["N", 0.6667, 0.1667, 0.2355], ["N", 0.8333, 0.5, 0.2355], ["N", 0.0, 0.8333, 0.2355], ["N", 1.0, 0.3333, 0.2355], ["H", 0.3333, 1.0, 0.2572], ["H", 0.1667, 0.1667, 0.2572], ["H", 0.3333, 0.5, 0.2572], ["H", 0.5, 0.8333, 0.2572], ["H", 0.6667, 0.6667, 0.2572], ["H", 0.6667, 0.1667, 0.2572], ["H", 0.8333, 0.5, 0.2572], ["H", 0.0, 0.8333, 0.2572], ["H", 1.0, 0.3333, 0.2572], ["Si", 0.3378, 0.4968, 0.9508], ["Si", 0.2137, 0.0257, 0.8902], ["O", 0.9644, 0.9233, 0.7801], ["O", 0.6372, 0.2858, 0.6346], ["O", 0.5496, 0.931, 0.8971], ["O", 0.1251, 0.86, 0.7493], ["N", 0.1785, 0.6202, 0.8531], ["O", 0.3993, 0.9891, 0.7946], ["O", 0.4906, 0.9988, 0.9587], ["O", 0.3556, 0.0286, 0.9003], ["Si", 0.7037, 0.0673, 0.8943], ["Y", 0.3327, 0.8549, 0.8668], ["O", 0.4527, 0.831, 0.8329], ["Y", 0.9657, 0.3369, 0.9317], ["O", 0.5565, 0.4678, 0.7266], ["O", 0.9202, 0.8614, 0.7246], ["Y", 0.5218, 0.1832, 0.93], ["O", 0.2448, 0.5941, 0.7972], ["O", 0.9669, 0.492, 0.6428], ["O", 0.8332, 0.0427, 0.9037], ["O", 0.4032, 0.1798, 0.7251], ["Si", 0.6681, 0.1578, 0.8375], ["O", 0.1585, 0.8551, 0.9614], ["N", 0.8177, 0.622, 0.8317], ["O", 0.7703, 0.57, 0.7595], ["O", 0.7303, 0.212, 0.6796], ["O", 0.7277, 0.0148, 0.736], ["Y", 0.6395, 0.321, 0.7141], ["O", 0.659, 0.0642, 0.8091], ["O", 0.6381, 0.8219, 0.9585], ["O", 0.2392, 0.7032, 0.9055], ["Si", 0.3415, 0.15, 0.6933], ["O", 0.8079, 0.5003, 0.6894], ["O", 0.9845, 0.4652, 0.8076], ["O", 0.9721, 0.5118, 0.8954], ["O", 0.5317, 0.8515, 0.6838], ["O", 0.8461, 0.6486, 0.6398], ["Si", 0.1287, 0.6008, 0.8189], ["O", 0.9973, 0.9799, 0.6378], ["N", 0.0865, 0.9584, 0.9161], ["Y", 0.9502, 0.6663, 0.726], ["Y", 0.977, 0.302, 0.6747], ["O", 0.7373, 0.0996, 0.8604], ["O", 0.1315, 0.7443, 0.8077], ["O", 0.184, 0.3629, 0.9583], ["O", 0.8738, 0.1472, 0.6343], ["Y", 0.4449, 0.6062, 0.8117], ["O", 0.6766, 0.7632, 0.8123], ["O", 0.8675, 0.1437, 0.9598], ["Si", 0.1347, 0.5556, 0.8861], ["O", 0.7343, 0.2648, 0.747], ["O", 0.1959, 0.0082, 0.6838], ["O", 0.721, 0.2044, 0.9106], ["Y", 0.2539, 0.7389, 0.6749], ["O", 0.8807, 0.0372, 0.6814], ["O", 0.7488, 0.3231, 0.8393], ["Y", 0.6408, 0.5372, 0.9363], ["O", 0.1434, 0.4181, 0.8961], ["Y", 0.7773, 0.4491, 0.7978], ["Si", 0.6258, 0.5769, 0.7532], ["Si", 0.2238, 0.2448, 0.8168], ["O", 0.5017, 0.8311, 0.7788], ["O", 0.5569, 0.2763, 0.7961], ["Si", 0.3065, 0.3173, 0.6508], ["O", 0.8568, 0.8598, 0.8532], ["O", 0.146, 0.5197, 0.6889], ["N", 0.9826, 0.5048, 0.9569], ["Si", 0.8218, 0.1832, 0.7426], ["O", 0.4144, 0.5448, 0.9198], ["O", 0.5482, 0.0131, 0.6392], ["Y", 0.7212, 0.8644, 0.7078], ["Y", 0.2562, 0.7765, 0.7642], ["O", 0.3329, 0.633, 0.9639], ["O", 0.3955, 0.7408, 0.6374], ["O", 0.4544, 0.4443, 0.6386], ["N", 0.1655, 0.3331, 0.6435], ["O", 0.6362, 0.3565, 0.9597], ["Y", 0.4459, 0.8128, 0.9355], ["Si", 0.1613, 0.0027, 0.6495], ["O", 0.1772, 0.8733, 0.6371], ["Y", 0.7715, 0.4846, 0.8731], ["Si", 0.1585, 0.9966, 0.9493], ["Si", 0.5495, 0.8626, 0.6503], ["O", 0.2282, 0.1772, 0.8822], ["O", 0.0401, 0.0142, 0.967], ["Si", 0.606, 0.1683, 0.6575], ["O", 0.476, 0.1485, 0.6777], ["N", 0.285, 0.1583, 0.6368], ["Si", 0.8603, 0.0051, 0.6483], ["O", 0.5051, 0.51, 0.7777], ["O", 0.3111, 0.1331, 0.9582], ["Y", 0.3851, 0.4111, 0.8809], ["O", 0.8103, 0.6315, 0.9062], ["O", 0.6628, 0.7366, 0.747], ["N", 0.07, 0.568, 0.7459], ["O", 0.2171, 0.3081, 0.7863], ["Y", 0.7611, 0.9292, 0.7784], ["O", 0.5534, 0.3745, 0.9007], ["O", 0.3261, 0.2874, 0.6854], ["O", 0.3229, 0.3843, 0.8358], ["Y", 0.0729, 0.3865, 0.7724], ["Si", 0.1833, 0.5585, 0.7227], ["Y", 0.9993, 0.6787, 0.9304], ["Si", 0.9094, 0.5825, 0.662], ["Y", 0.3278, 0.3236, 0.7445], ["O", 0.8874, 0.1737, 0.7736], ["Si", 0.7282, 0.7075, 0.8399], ["O", 0.1631, 0.925, 0.8615], ["O", 0.0421, 0.7026, 0.6807], ["O", 0.2435, 0.4649, 0.7371], ["Y", 0.8503, 0.9425, 0.9429], ["Y", 0.0213, 0.852, 0.8207], ["O", 0.2913, 0.1389, 0.814], ["Si", 0.502, 0.9247, 0.8046], ["O", 0.0705, 0.1376, 0.8297], ["O", 0.9524, 0.2735, 0.7216], ["N", 0.6976, 0.8677, 0.6384], ["O", 0.4576, 0.4758, 0.9668], ["Si", 0.0447, 0.9531, 0.7481], ["O", 0.3011, 0.7297, 0.7195], ["O", 0.5782, 0.6039, 0.8564], ["O", 0.8336, 0.7053, 0.9606], ["Si", 0.4373, 0.14, 0.8103], ["O", 0.4975, 0.1082, 0.8416], ["O", 0.141, 0.1147, 0.7414], ["Y", 0.9874, 0.064, 0.8703]]}, "definitions": "The barrier for holes is the channel's valence edge less the insulator's, and that for electrons is the insulator's conduction edge less the channel's. By our own rule, the glass's valence edge passes over one filled level for every 20 anions, which in oxides usually puts it 0.2 to 0.7 eV under the highest, and with nitrogen can put it further. Its conduction edge passes over up to as many empty levels that are spread over fewer than ten atoms.", "run_times": ["r²SCAN and HSE06 on the channel's crystal (4 atoms): 11 s on 16 vCPUs (Intel Xeon).", "melt, quench and vibrations of the glass with PET-MAD, 6 runs (112 atoms): 2,660 to 3,033 s each on 4 vCPUs (AMD EPYC).", "r²SCAN relaxation of the glass in the DFT code, 6 runs (112 atoms): 192 to 630 s each on 16 vCPUs (AMD EPYC, Intel Xeon).", "levels of the glass in the DFT code, once with HSE06 and twice with dielectric-dependent PBE0, 6 runs (112 atoms): 183 to 418 s each on 16 vCPUs (AMD EPYC, Intel Xeon).", "melt and quench of the insulator on the channel with PET-MAD, 10 runs (294 atoms): 1,154 to 3,158 s each on 16 vCPUs (AMD EPYC, Intel Xeon).", "r²SCAN relaxation of the stack in the DFT code, 10 runs (384 atoms): 391 to 942 s each on 16 vCPUs (AMD EPYC, Intel Xeon)."]}